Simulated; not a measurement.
{"formula": "AgGaTeS", "space_group": "I2_12_12_1", "property": "band gap under pressure", "method": {"name": "r²SCAN+rVV10, from cells of slightly less and more volume with the shape and atoms relaxed, at 0 K", "program": "dft", "known_error": "In our tests of r²SCAN on nine mostly stiff crystals without moments, the gap's dE/d ln V was on average 1.0 eV from the measured one and its dE/dP 7 meV per GPa, though a soft crystal's error per GPa can be many times that."}, "notes": ["The slopes leave out spin–orbit coupling, which can change them.", "The remaining notes are on the crystal's structure and ground state.", "r²SCAN+rVV10 puts Cu's and Ag's filled d levels too high, so such a compound's gap is typically 0.6 to 1.1 eV too narrow, and can close."], "caution": "Some of these results are doubtful; see the notes after them.", "values": {"gap_slope_with_pressure_meV_per_GPa": 39.2, "gap_slope_with_log_volume_eV": -2.09, "least_direct_gap_slope_with_log_volume_eV": -3.48, "hydrostatic_bulk_modulus_GPa": 53.3}, "structure": {"cell": {"a": 5.803, "b": 6.272, "c": 11.094}, "sites": [["Ag", "4c", 0, 0.25, 0.0898], ["Ga", "4c", 0, 0.25, 0.6168], ["Te", "4a", 0.2521, 0, 0.25], ["S", "4b", 0.25, 0.5513, 0]], "relaxed_in": "r²SCAN+rVV10", "starting_structure": "a calculated one from the Open Quantum Materials Database"}, "ground_state": {"method": "r²SCAN+rVV10", "program": "dft", "energy_above_hull_meV_per_atom": 34, "band_gap_eV": 1.06, "band_gap_with_spin_orbit_eV": 1.03, "magnetic_order": "none"}, "notes_on_the_results": {"notes": ["With 2% less and more volume (steps of 0.02 in ln V), and the shape and atoms relaxed, the pressure changes by +1.11 and −1.02 GPa, which is a bulk modulus of 53.3 GPa. Each 1% of volume changes a by 0.51%, b by 0.11% and c by 0.37%.", "The r²SCAN+rVV10 gap changes by +43 meV when squeezed and by −41 meV when stretched, so dE/d ln V is −2.09 eV and dE/dP is 39.2 meV per GPa.", "The least direct gap changes by +72 meV when squeezed and by −67 meV when stretched, so its dE/d ln V is −3.48 eV and its dE/dP is 65.3 meV per GPa.", "Its elastic constants didn't settle whether the structure is mechanically stable, and these results are for it with its symmetry kept."]}, "run_times": {"this_property": ["r²SCAN+rVV10 relaxation in a fixed cell, 8 runs (8 atoms, 200 k-points): from 8 s (1 step) to 29 s (5 steps) on 16 vCPUs, summing to 2.0 min.", "r²SCAN+rVV10 single point with band energies, 3 runs (8 atoms, 48 k-points): from 16 s (bands at 35 k-points) to 20 s (bands at 55 k-points) on 4 vCPUs (AMD EPYC), summing to 52 s.", "Together these used 35 vCPU-minutes."]}}